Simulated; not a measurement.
{"formula": "MgPt2RhO6", "space_group": "Cmmm", "property": "a calculation that gave no result", "of": {"calculation": "magnetocrystalline anisotropy", "settings": {"functional": "r2SCAN", "self-consistent": false}}, "method": {"name": "magnetocrystalline anisotropy, for the crystal as relaxed in r²SCAN", "program": "dft"}, "notes": ["The remaining notes are on the crystal's structure and ground state.", "Without a U, r²SCAN can turn an insulating oxide or halide with moments into a metal.", "r²SCAN can give a metal moments that are too large, or that the real one lacks, and can choose the wrong order."], "caution": "The crystal's structure or ground state is in some doubt; see the notes after the results.", "structure": {"cell": {"a": 7.076, "b": 9.992, "c": 3.138}, "sites": [["Mg", "2a", 0, 0, 0], ["Pt", "4f", 0.25, 0.25, 0.5], ["Rh", "2b", 0.5, 0, 0], ["O", "4j", 0, 0.1477, 0.5], ["O", "8p", 0.2088, 0.3724, 0]], "relaxed_in": "r²SCAN", "starting_structure": "a calculated one from the Open Quantum Materials Database"}, "ground_state": {"method": "r²SCAN", "program": "dft", "energy_above_hull_meV_per_atom": 64, "magnetic_order": "ferromagnetic", "kind_of_order_is_decided_in_this_method": false}, "notes_on_the_results": {"notes": ["The anisotropy is not settled, since the spins' response to spin–orbit coupling could not be solved.", "The remaining notes are on the crystal's structure and ground state.", "The magnetic order is undecided, since the lowest states are too close to rank with confidence."]}, "run_times": {"this_calculation": ["r²SCAN single point with force-theorem magnetic anisotropy, stopped by an error (10 atoms, 432 k-points, spin-polarised): 35 s on 16 vCPUs (AMD EPYC)."]}}